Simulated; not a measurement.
{"formula": "MgZnO2", "space_group": "Pmc2_1", "property": "piezoelectric response", "method": {"name": "r²SCAN, from the Berry phases and stresses of strained cells, the Born charges and the vibrations at Γ, at 0 K", "program": "dft", "known_error": "In our tests of r²SCAN on three crystals like wurtzite, d₃₃ was 2 to 20% from the measured one, and a soft crystal's coefficients, or those whose electrons' and atoms' parts largely cancel, can be much further off."}, "notes": ["The coefficients are the independent ones of one domain, in Voigt's notation, with x along a and y in the plane of a and b. e is for a held strain, and d for a free crystal.", "The remaining notes are on the crystal's structure and ground state.", "The gap in r²SCAN is typically 20 to 30% too narrow, by our tests."], "structure": {"cell": {"a": 3.265, "b": 5.614, "c": 5.153}, "sites": [["Mg", "2a", 0, 0.1706, 0], ["Zn", "2b", 0.5, 0.3329, 0.5002], ["O", "2a", 0, 0.1638, 0.6163], ["O", "2b", 0.5, 0.3324, 0.1146]], "relaxed_in": "r²SCAN", "starting_structure": "an ordered model of a disordered alloy, made by putting other elements into a structure from the Materials Project or the Crystallography Open Database and relaxing it with the learned potential PET-OMat"}, "values": {"largest_longitudinal_e_C_per_m2": 1.45, "largest_longitudinal_d_pC_per_N": 15.5, "largest_shear_d_pC_per_N": 19.5, "size_of_hydrostatic_d_pC_per_N": 1.6, "largest_longitudinal_g_mV_m_per_N": 156, "largest_thickness_coupling_k2_percent": 14.2, "largest_shear_thickness_coupling_k2_percent": 20.9, "largest_clamped_film_e31f_C_per_m2": 1.44, "largest_harvesting_figure_GPa": 26.1, "e_C_per_m2": {"e15": 0.45, "e24": 0.45, "e31": 0.63, "e32": 0.63, "e33": -1.45}, "d_pC_per_N": {"d15": 9.8, "d24": 9.5, "d31": 6.7, "d32": 7.2, "d33": -15.5}, "elastic_constants_GPa": {"C11": 209, "C12": 115, "C13": 103, "C22": 201, "C23": 102, "C33": 186, "C44": 46.7, "C55": 46.5, "C66": 44.9}}, "ground_state": {"method": "r²SCAN", "program": "dft", "energy_above_hull_meV_per_atom": 51, "magnetic_order": "none"}, "notes_on_the_results": {"notes": ["The longitudinal e is largest in size along c, at −1.45 C/m². Of that, +0.40 comes from the electrons with the atoms held, and −1.85 from the atoms' shifts, to which the vibration at 429 cm⁻¹ (72% O and 23% Mg, by kinetic energy) gives −1.42.", "A plate's most nearly longitudinal thickness vibration has a coupling k² of up to 14.2%, with the plate's normal along c. Along it, the static permittivity with the cell held is 7.7, and the stiffness against stretching is 186 GPa. A shear thickness vibration's k² is up to 20.9%, with the normal along (x, y, z) = (0.00, 0.56, 0.83). Its motion is along (x, y, z) = (0.00, 0.83, −0.55), with an e of 0.89 C/m² in size and a stiffness at zero field of 45.8 GPa. The static permittivity along that normal is 7.3.", "In a film that its substrate holds in the plane, the transverse coefficient e₃₁,f, which is the charge on its faces for a stretch in the plane, is up to 1.44 C/m² in size, with the film's normal along c. With that normal, e₃₁,f is +1.44 C/m² for a stretch along (x, y, z) = (1.00, 0.00, 0.00), against +1.43 for one across that. Of the +1.44, −0.43 comes from the electrons with the atoms held, and +1.87 from the atoms' shifts, to which the vibration at 429 cm⁻¹ (72% O and 23% Mg, by kinetic energy) gives +1.25. The harvesting figure e₃₁,f²/ε is up to 26.1 GPa, with the normal along c, where the film's relative permittivity is 8.9.", "In size, the largest longitudinal d is 15.5 pC/N, along c. The largest voltage coefficient g of a plate with electrodes on its faces, which is d over the free crystal's permittivity, both along its normal, is 156 mV m/N, along c. The largest shear coefficient of any cut is 19.5 pC/N in size, with the field along (x, y, z) = (0.00, 0.53, 0.85), and the shear in a plane that contains the field. The hydrostatic coefficient, which is the polarisation that an equal pressure on all sides gives, is 1.6 pC/N in size. For a field along the polar axis, in whichever sense gives the larger result, the least of the three principal strain coefficients is −7.2 pC/N."]}, "run_times": {"this_property": ["r²SCAN DFPT Γ-point phonons, permittivity and Born charges with their ground state (8 atoms, 160 k-points, further k-points of its own for the field's response): 16 s on 16 vCPUs (AMD EPYC).", "r²SCAN single point with Berry-phase polarisation, 7 runs (8 atoms, 200 k-points): 11 to 19 s each on 4 vCPUs (AMD EPYC), summing to 1.8 min.", "Together these used 11 vCPU-minutes."]}}